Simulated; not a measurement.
{"formula": "CaMg(CO3)2", "space_group": "R-3", "property": "the elastic constants, and the bulk, shear and Young's moduli", "method": {"name": "small strains, starting from the crystal as relaxed in vdW-DF2", "program": "VASP 6.6.1", "run_in": "vdW-DF2", "as_run": ["VASP strained the relaxed crystal, in vdW-DF2."], "by_quantity": ["bulk modulus: vdW-DF2, Hill's mean"], "in_general": "The cell is strained slightly along each independent direction, its atoms are relaxed, and the elastic constants are read from the stresses, in the ground state's own method and magnetic order. The moduli are Hill's means for a dense polycrystal at 0 K. They say how a perfect crystal gives at first, and nothing of when it yields or breaks. Our DFT code, VASP or ABINIT gives the forces and stresses, and our own scripts fit the constants to them. Outside our DFT code they also relax the atoms, and they correct VASP's stress for its cutoff."}, "notes": ["VASP strained the relaxed crystal, in vdW-DF2."], "values": {"bulk_modulus_in_GPa": 91, "shear_modulus_in_GPa": 46, "Young's_modulus_in_GPa": 117}, "structure": {"cell": {"a": 4.886, "c": 16.22}, "sites": [["Ca", "3a", 0, 0, 0], ["Mg", "3b", 0, 0, 0.5], ["C", "6c", 0, 0, 0.2429], ["O", "18f", 0.0339, 0.2819, 0.2439]], "relaxed_in": "vdW-DF2", "starting_structure": "a measured one from the Crystallography Open Database"}, "notes_on_the_results": {"notes": ["Elastic constants in GPa (atoms relaxed under strains of about 1%, x along a and y in the plane of a and b): C₁₁ = 195, C₁₂ = 64.4, C₁₃ = 55.5, C₃₃ = 111, C₄₄ = 39.7, C₁₄ = 18.0, C₁₅ = −11.6.", "A polycrystal, by Hill's mean: bulk modulus 91.0 GPa, shear modulus 45.7 GPa, Young's modulus 117 GPa, Poisson's ratio 0.29."]}, "run_times": {"this_calculation": ["The learned potential PET-OMat, finite-difference Hessian to precondition DFT's relaxation, 4 runs (10 atoms): 8 to 9 s each on 4 vCPUs (Intel Xeon), summing to 35 s.", "VASP, vdW-DF2 relaxation in a fixed cell for the elastic constants, 4 runs (10 atoms, 196 k-points): from 3.3 min (2 steps) to 6.4 min (4 steps) on 16 vCPUs, summing to 19 min.", "Together these used 5.1 vCPU-hours."]}}